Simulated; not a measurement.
{"formula": "C8H2Cl2N2O2", "space_group": "Pnma", "property": "refractive index and optical absorption", "method": {"name": "r²SCAN+rVV10 by independent particles, moved to HSE06's gap, without excitons, local fields, phonons or spin–orbit coupling", "program": "dft", "known_error": "In our tests on three crystals of molecules or rare-gas atoms the refractive index was 6 to 9% too high, partly because their relaxed cells are denser than the measured ones."}, "notes": ["Local fields, which are strong in a molecule or a molecular ion, would lower the index most along its bonds, and can halve the birefringence, though they hardly changed a carbonate's.", "The onsets rest on HSE06's gap, which is too narrow in such crystals, and leave out excitons, which lower a real edge and so take back much of that error, or reverse it. In our two tests, that gap lay 0.3 and 0.4 eV above the measured edge of absorption.", "The remaining notes are on the crystal's structure and ground state.", "In a crystal of molecules, the gap in r²SCAN+rVV10 was typically 35 to 45% narrower than by G₀W₀ in our tests."], "structure": {"cell": {"a": 16.314, "b": 6.235, "c": 8.446}, "sites": [["C", "4c", 0.0321, 0.25, 0.1045], ["C", "4c", 0.2778, 0.25, 0.4658], ["C", "4c", 0.3084, 0.25, 0.3093], ["C", "4c", 0.3308, 0.25, 0.5955], ["C", "4c", 0.3935, 0.25, 0.2892], ["C", "4c", 0.4166, 0.25, 0.5755], ["C", "4c", 0.4256, 0.25, 0.1343], ["C", "4c", 0.4468, 0.25, 0.4208], ["H", "4c", 0.203, 0.25, 0.195], ["H", "4c", 0.4496, 0.25, 0.801], ["O", "4c", 0.263, 0.25, 0.1792], ["O", "4c", 0.4713, 0.25, 0.6915], ["N", "4c", 0.1017, 0.25, 0.1295], ["N", "4c", 0.452, 0.25, 0.0075], ["Cl", "4c", 0.174, 0.25, 0.4932], ["Cl", "4c", 0.2932, 0.25, 0.7844]], "relaxed_in": "r²SCAN+rVV10", "starting_structure": "a measured one from the Crystallography Open Database"}, "values": {"refractive_index_at_long_wavelengths": 1.89, "electronic_permittivity": 3.57, "refractive_index_at_589_nm": 2.01, "refractive_index_at_589_nm_by_polarisation": {"along a": 2.26, "along b": 1.49, "along c": 2.18}, "birefringence_at_long_wavelengths": 0.61, "birefringence_at_589_nm": 0.77, "abbe_number": 7.4, "onset_of_direct_absorption_at_1_per_μm_eV": 2.94, "onset_above_band_gap_eV": 0.1, "onset_of_direct_absorption_at_10_per_μm_eV": 3.1, "direct_absorption_at_589_nm_per_μm": 0, "efficiency_of_an_ideal_solar_cell_0.5_μm_thick_by_direct_absorption_percent": 5.4}, "ground_state": {"method": "r²SCAN+rVV10", "program": "dft", "energy_above_hull_meV_per_atom": 306, "magnetic_order": "none"}, "notes_on_the_results": {"notes": ["Every transition is moved up by 0.71 eV, which makes the least direct gap 2.84 eV, as in HSE06. That is also its band gap.", "The transition across r²SCAN+rVV10's least direct gap, at Γ, is forbidden or nearly so: its Kane energy 2|p|²/m is under 0.01 eV. The first transition at that point whose mean Kane energy is 1 eV or more lies 0.85 eV higher.", "Some polarisation reaches 1 per μm at 2.91 eV, and at 4.10 eV all of them do, a spread of 1.20 eV. By axis, it is first reached at 2.91 eV along a, 4.10 eV along b and 3.04 eV along c.", "Up to 10 eV, the mean ε₂, smoothed by 0.1 eV, has 6 peaks, of which the lowest in energy and the most prominent are 3.7 at 3.5 eV, 2.6 at 4.8 eV, 3.1 at 5.6 eV and 2.9 at 7.4 eV.", "Sunlight (AM1.5G) offers 2.8 mA/cm² above the band gap of 2.84 eV, of which a film 500 nm thick on a mirror, with no reflection at its front, absorbs 2.3. With only the radiative loss of a perfect absorber with that gap, a film's efficiency would be 5.4%.", "The remaining notes are on the crystal's structure and ground state.", "Its volume ends 6% smaller than in the measured structure from which it began. The calculation leaves out thermal and zero-point expansion."]}, "run_times": {"this_property": ["HSE06 single point with band energies (64 atoms, 8 k-points, bands at 4 k-points): 56 s on 32 vCPUs (Intel Xeon).", "r²SCAN+rVV10 single point with independent-particle optics (64 atoms, 24 k-points, 12-point k-mesh for the optics, 325 bands, k·p interpolation between the k-points): 1.8 min on 16 vCPUs (Intel Xeon).", "r²SCAN+rVV10 single point with independent-particle optics (64 atoms, 24 k-points, 1 k-point for the optics, 89 empty bands): 19 s on 16 vCPUs (AMD EPYC).", "Together these used 64 vCPU-minutes."]}}